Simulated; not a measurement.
{"material": "Au₉In₄ with Ag on 7 of 36 Au sites", "family": "alloyed compounds of solder joints and wire bonds", "design": {"compound": "Au9In4", "pad_additive": "Ag", "pad_percent": 20, "solder_additive": "none", "solder_percent": 30}, "formula": "Au29Ag7In16", "started_from": "a measured structure of the plain compound (Journal of the Less Common Metals, 1975; Crystallography Open Database 1510591)", "space_group_of_that_start": "P-43m", "method": "r²SCAN, at 0 K, with the cell and atoms relaxed and without spin–orbit coupling", "check_against_measurements": {"summary": "For plain compounds the change of volume passed its check against diffraction, where differences between two missed by 1.6 percentage points (root mean square, 106 crystals), or 2.1 for those of Fe and Co (19). So did an additive's effect on it in alloys without Fe or Co, missing by 0.8 in 10 series. The heat was compared with calorimetry on 52 crystals, and on 11 additions, whose effects it missed by 3.7 kJ for each mole of atoms, against a bar of 2.5, and the energy above rivals is unchecked.", "properties": {"change of volume": {"bar": "missed, with an error in an additive's effect of 1.01 percentage points in alloys with Fe or Co, the only ones that missed, against a bar of 1 and 1.7 for predicting no change", "least_change_taken_as_resolved": "2.2 percentage points"}, "heat of reaction": {"bar": "missed, with an error in a change of 11 kJ for each mole of atoms, against a bar of 8 and 27 for predicting no change", "least_change_taken_as_resolved": "11.1 kJ/mol of atoms"}}}, "warnings": "The compound is in the lowest of the ordered structures that were tried, which isn't always the one that is known, and it may form only when hot or under pressure. Most measured compounds of Cu, Ni, Fe and Co give out more heat than is calculated, so a positive heat needn't mean that one doesn't form. The rivals are the elements and a list of binary compounds, calculated in the same way, with no solid solutions or ternary compounds. Phonons aren't tested.", "volume_change_on_forming_from_the_solid_elements_percent": -6.29, "heat_of_formation_kJ_per_mole_of_atoms": -16.38, "energy_above_its_rivals_kJ_per_mole_of_atoms": -0.07, "rivals_lowest_mixture_by_shares_of_the_atoms": {"Ag": 0.135, "Au3In2": 0.481, "Au7In3": 0.385}, "largest_move_of_an_atom_on_relaxing_angstrom": 0.42, "largest_strain_of_the_cells_shape_percent": 0.3, "passes_the_test_of_stability": true, "test_of_stability": "On relaxing, no atom moves by over 0.6 Å and the cell's shape strains by at most 12%. The crystal also lies at most 5 kJ for each mole of atoms above its rivals, or, if the compound without additives already lies above its own rivals, at most 5 kJ more than that.", "volume_cubic_angstrom_per_atom": 18.921, "density_g_per_cm3": 14.015, "structure_before_relaxing": {"cell_angstrom": [[7.0623, -7.0623, 0.0], [7.0623, 7.0623, 0.0], [0.0, 0.0, 9.9876]], "symbols": ["Au", "Au", "Au", "Au", "Au", "Au", "Au", "Au", "Au", "Au", "Au", "Au", "Ag", "Ag", "Ag", "Ag", "Ag", "Ag", "Ag", "Au", "Au", "Au", "Au", "Au", "Au", "Au", "Au", "Au", "Au", "Au", "Au", "Au", "Au", "Au", "Au", "Au", "In", "In", "In", "In", "In", "In", "In", "In", "In", "In", "In", "In", "In", "In", "In", "In"], "fractional_positions": [[0.899, 0.101, 0.101], [0.101, 0.899, 0.101], [0.899, 0.899, 0.899], [0.101, 0.101, 0.899], [0.665, 0.335, 0.335], [0.335, 0.665, 0.335], [0.665, 0.665, 0.665], [0.335, 0.335, 0.665], [0.176, 0.824, 0.824], [0.824, 0.176, 0.824], [0.176, 0.176, 0.176], [0.824, 0.824, 0.176], [0.0, 0.0, 0.361], [-0.0, 0.639, 0.0], [0.0, 0.0, 0.639], [0.0, 0.361, 0.0], [0.361, 0.0, 0.0], [0.639, 0.0, 0.0], [0.5, 0.5, 0.134], [0.5, 0.866, 0.5], [0.5, 0.5, 0.866], [0.5, 0.134, 0.5], [0.134, 0.5, 0.5], [0.866, 0.5, 0.5], [0.462, 0.186, 0.186], [0.538, 0.814, 0.186], [0.462, 0.814, 0.814], [0.538, 0.186, 0.814], [0.814, 0.186, 0.538], [0.186, 0.186, 0.462], [0.186, 0.814, 0.538], [0.814, 0.814, 0.462], [0.814, 0.538, 0.186], [0.814, 0.462, 0.814], [0.186, 0.538, 0.814], [0.186, 0.462, 0.186], [0.387, 0.613, 0.613], [0.613, 0.387, 0.613], [0.387, 0.387, 0.387], [0.613, 0.613, 0.387], [0.954, 0.307, 0.307], [0.046, 0.693, 0.307], [0.954, 0.693, 0.693], [0.046, 0.307, 0.693], [0.693, 0.307, 0.046], [0.307, 0.307, 0.954], [0.307, 0.693, 0.046], [0.693, 0.693, 0.954], [0.693, 0.046, 0.307], [0.693, 0.954, 0.693], [0.307, 0.046, 0.693], [0.307, 0.954, 0.307]]}, "structure_after_relaxing": {"cell_angstrom": [[7.0322, -7.0134, 0.0], [7.0322, 7.0134, 0.0], [0.0, 0.0, 9.9747]], "symbols": ["Au", "Au", "Au", "Au", "Au", "Au", "Au", "Au", "Au", "Au", "Au", "Au", "Ag", "Ag", "Ag", "Ag", "Ag", "Ag", "Ag", "Au", "Au", "Au", "Au", "Au", "Au", "Au", "Au", "Au", "Au", "Au", "Au", "Au", "Au", "Au", "Au", "Au", "In", "In", "In", "In", "In", "In", "In", "In", "In", "In", "In", "In", "In", "In", "In", "In"], "fractional_positions": [[0.89244, 0.10756, 0.10695], [0.10756, 0.89244, 0.10695], [0.89305, 0.89305, 0.89335], [0.10695, 0.10695, 0.89335], [0.65196, 0.34804, 0.35081], [0.34804, 0.65196, 0.35081], [0.65167, 0.65167, 0.65744], [0.34833, 0.34833, 0.65744], [0.18302, 0.81698, 0.81403], [0.81698, 0.18302, 0.81403], [0.18465, 0.18465, 0.18518], [0.81535, 0.81535, 0.18518], [0.0, -0.0, 0.35297], [-0.00032, 0.64462, 0.00474], [0.0, -0.0, 0.64421], [0.00032, 0.35538, 0.00474], [0.35538, 0.00032, 0.00474], [0.64462, -0.00032, 0.00474], [0.5, 0.5, 0.14711], [0.49933, 0.86146, 0.50093], [0.5, 0.5, 0.87032], [0.50067, 0.13854, 0.50093], [0.13854, 0.50067, 0.50093], [0.86146, 0.49933, 0.50093], [0.4805, 0.18906, 0.17484], [0.5195, 0.81094, 0.17484], [0.47908, 0.828, 0.81839], [0.52092, 0.172, 0.81839], [0.82171, 0.17829, 0.51694], [0.17853, 0.17853, 0.47816], [0.17829, 0.82171, 0.51694], [0.82147, 0.82147, 0.47816], [0.81094, 0.5195, 0.17484], [0.828, 0.47908, 0.81839], [0.172, 0.52092, 0.81839], [0.18906, 0.4805, 0.17484], [0.36358, 0.63642, 0.63968], [0.63642, 0.36358, 0.63968], [0.36368, 0.36368, 0.37038], [0.63632, 0.63632, 0.37038], [0.96366, 0.31223, 0.30662], [0.03634, 0.68777, 0.30662], [0.96287, 0.69395, 0.68972], [0.03713, 0.30605, 0.68972], [0.69091, 0.30909, 0.02969], [0.30702, 0.30702, 0.95963], [0.30909, 0.69091, 0.02969], [0.69298, 0.69298, 0.95963], [0.68777, 0.03634, 0.30662], [0.69395, 0.96287, 0.68972], [0.30605, 0.03713, 0.68972], [0.31223, 0.96366, 0.30662]]}, "additives_sites": "One ordered arrangement, the lowest that the learned potential PET-MAD found on relaxing candidates. It also gave the starting volume.", "unused_percentage": "Where the design's additive is \"none\", nothing is added, and the percentage beside it has no effect.", "run_times": ["search of arrangements with the learned potential PET-MAD (52 atoms): 673 s on 16 vCPUs (Intel Xeon).", "r²SCAN relaxation of the cell (52 atoms): 1,118 s on 16 vCPUs (AMD EPYC).", "r²SCAN relaxation of the cell (52 atoms): 718 s on 60 vCPUs (AMD EPYC).", "r²SCAN bands in the DFT code (52 atoms): 197 s on 60 vCPUs (AMD EPYC)."]}